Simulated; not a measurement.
{"formula": "LaGdH2Cl4", "space_group": "P-6m2", "property": "refractive index and optical absorption", "method": {"name": "r²SCAN+rVV10 by independent particles, moved to HSE06's gap, without excitons, local fields, phonons or spin–orbit coupling", "program": "dft", "known_error": "We have no test on magnets, and in our tests on 54 other crystals with direct gaps over 1.2 eV, it missed the refractive index measured below the gap by 3% on average."}, "notes": ["The onsets rest on HSE06's gap, which is too narrow in such halides, and leave out excitons, which lower a real edge and so take back part of that error. In our tests on five, that gap lay from 1.5 eV under the measured edge of absorption to 0.3 above it.", "The remaining notes are on the crystal's structure and ground state.", "The gap of a halide in r²SCAN+rVV10 is typically 25 to 35% too narrow, by our tests.", "r²SCAN+rVV10 can choose the wrong magnetic order, or give one to a crystal that really has none."], "caution": "Some of these results are doubtful; see the notes after them.", "values": {"refractive_index_at_long_wavelengths": 1.88, "electronic_permittivity": 3.55, "refractive_index_at_589_nm": 1.92, "refractive_index_at_589_nm_by_polarisation": {"across c": 1.96, "along c": 1.83}, "birefringence_at_long_wavelengths": 0.115, "birefringence_at_589_nm": 0.125, "abbe_number": 40, "onset_of_direct_absorption_at_1_per_μm_eV": 5.32, "onset_above_band_gap_eV": 0.02, "onset_of_direct_absorption_at_10_per_μm_eV": 5.76, "direct_absorption_at_589_nm_per_μm": 0, "efficiency_of_an_ideal_solar_cell_0.5_μm_thick_by_direct_absorption_percent": 0.0}, "structure": {"cell": {"a": 3.911, "c": 12.896}, "sites": [["La", "1a", 0, 0, 0], ["Gd", "1b", 0, 0, 0.5], ["H", "1c", "1/3", "2/3", 0], ["H", "1f", "2/3", "1/3", 0.5], ["Cl", "2h", "1/3", "2/3", 0.3669], ["Cl", "2i", "2/3", "1/3", 0.1416]], "relaxed_in": "r²SCAN+rVV10", "starting_structure": "a calculated one from the Open Quantum Materials Database"}, "ground_state": {"method": "r²SCAN+rVV10", "program": "dft", "energy_above_hull_meV_per_atom": 32, "magnetic_order": "antiferromagnetic"}, "notes_on_the_results": {"notes": ["Every transition is moved up by 1.68 eV, which makes the least direct gap 5.32 eV, as in HSE06. The band gap in HSE06 is 5.30 eV, and without phonons nothing is absorbed between the two.", "The transition across r²SCAN+rVV10's least direct gap is weak: its Kane energy 2|p|²/m is 0.08 eV, as a mean over polarisations (0.11 across c and 0.00 along c). That is summed over the 2 transitions within about 0.03 eV of the lowest. The first transition at that point whose mean Kane energy is 1 eV or more lies 1.25 eV higher.", "The polarisations' onsets lie close together: their spread, from where one reaches 1 per μm to where all do, is 0.06 eV.", "Up to 12 eV, the mean ε₂, smoothed by 0.1 eV, has peaks of 0.67 at 5.8 eV, 5.6 at 7.0 eV and 7.2 at 10.2 eV.", "In a magnet one shift for all transitions is crude, and those within an ion's own shell, which colour many such crystals, are missing. Local fields would lower the index and the absorption most for light polarised perpendicular to its layers. In our tests on four layered semiconductors, that index less the one within the layers was 0.2 to 0.6 too high, so a large birefringence may be half the real one, and a small one many times too small or of the wrong sign. r²SCAN+rVV10 misplaces the f levels of La and Gd, so the transitions from or to them are unreliable.", "The order of its spins splits polarisations that the given structure makes alike, so the spread of the onsets is unsure, and the birefringence may owe something to that order."]}, "run_times": {"this_property": ["HSE06 single point with band energies (32 atoms, 15 k-points, bands at 7 k-points, spin-polarised): 2.5 min on 32 vCPUs (AMD EPYC).", "r²SCAN+rVV10 single point with independent-particle optics (32 atoms, 144 k-points, 343 bands, k·p interpolation between the k-points, spin-polarised): 13 min on 16 vCPUs (Intel Xeon).", "r²SCAN+rVV10 single point with independent-particle optics (32 atoms, 144 k-points, 1 k-point for the optics, 163 empty bands, spin-polarised): 3.3 min on 16 vCPUs (AMD EPYC).", "Together these used 5.6 vCPU-hours."]}}